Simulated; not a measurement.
{"formula": "Al", "space_group": "Fm-3m", "property": "relaxed structure and ground state", "method": {"name": "r²SCAN", "program": "dft", "in_general": "The crystal is relaxed with density functional theory in a plane-wave PAW code, using r²SCAN, a meta-GGA functional, with spin. DFT starts from a learned potential's guess (PET-MAD or PET-OMat) where that lies near the starting structure, and from the starting structure too where the guess goes far. A few collinear magnetic orders are tried wherever a moment survives, and the relaxation keeps the starting symmetry unless such an order lowers it. All this is at 0 K, for perfectly ordered crystals, without zero-point energy, spin–orbit coupling, a Hubbard U or long-range dispersion forces."}, "values": {"volume_Å3_per_atom": 15.91, "density_g_per_cm3": 2.82, "formation_energy_eV_per_atom": 0.001, "cohesive_energy_eV_per_atom": 3.59, "band_gap_eV": 0.0, "magnetic_order": "none"}, "structure": {"cell": {"a": 3.993}, "sites": [["Al", "4a", 0, 0, 0]], "relaxed_in": "r²SCAN", "starting_structure": "a measured one from the Crystallography Open Database", "before_relaxation": {"space_group": "Fm-3m", "cell": {"a": 4.05}, "sites": [["Al", "4a", 0, 0, 0]]}}, "measured": ["Measured at 298 K: a = 4.050 Å (Straumanis, Journal of Applied Physics, 1949; COD 9012002). The relaxed volume is 4.2% smaller."], "notes_on_the_results": {"notes": ["Relaxed Al: space group Fm-3m, 1 atom in the primitive cell, 15.91 Å³ per atom, 2.82 g/cm³", "Neighbours: Al has 12 Al at 2.82 Å [cuboctahedron].", "Formation energy: 0.001 eV per atom, from fcc Al (space group Fm-3m).", "Magnetism: no moments survive from a start with parallel spins.", "Band gap (r²SCAN): none, so it is a metal. The density of states at the Fermi level, averaged over about 0.1 eV, is 0.37 per eV per atom."]}, "run_times": {"this_calculation": ["r²SCAN single point (1 atom, 8×8×8 k-mesh, spin-polarised): 1 s on 4 vCPUs (Intel Xeon).", "r²SCAN relaxation, 2 runs (1 atom): 3 s (18×18×18 k-mesh, 3 steps) and 4 s (23×23×23 k-mesh, 4 steps) on 4 vCPUs (Intel Xeon).", "r²SCAN single point with band energies (1 atom, 14×14×14 k-mesh, bands at 376 k-points): 1 s on 4 vCPUs (Intel Xeon).", "Together these used 36 vCPU-seconds."]}}